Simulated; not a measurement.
{"formula": "Y2MnO4(AsO4)", "space_group": "I-4m2", "property": "surface energy and band edges", "of": {"face": "(1 1 0)", "terminations": ["2 O, with YAs at 0.91 Å beneath it as cut", "2 O, with YMn at 0.91 Å beneath it as cut"]}, "method": {"name": "r²SCAN+U (U = 1.7 eV on Mn) on a slab, with HSE06 for the band edges that are marked so", "program": "dft", "known_error": "Magnets with a gap are untested, and on ten faces of other crystals ionisation energies were on average 0.8 eV too low in r²SCAN and 0.4 eV off in HSE06, and up to 1.7 and 1.1 too low. No slab in those tests had a U."}, "notes": ["The slab was started in the crystal's magnetic order, and no other was tried at the face.", "The band edges are the crystal's own, and leave out the face's states in the gap, which either side may hold.", "The moments are sizes, for each element's outermost atoms, however deep those lie. Each is within a sphere whose radius is about 0.4 of its atom's shortest bond, so a change in that bond at the face changes the value by that alone.", "The cut breaks 12.8 Y–O (2.31 Å) bonds per nm², for the two new faces together.", "The slab's two sides differ, so its energy and stress are their means, and any pair of numbers is in the order of the terminations.", "In the slab's middle, the orbitals that have a U started from the crystal's own filling. Near its faces they went on from a thinner slab's, which had started from that too. The free atoms were slightly shaken. The outer ions' other fillings weren't searched, and one may lie lower.", "The slab is bare and stoichiometric. A learned potential (PET-OMat) chose its cut and starting positions, from which r²SCAN+U relaxed it, with its middle held. A reconstruction may have been missed.", "The remaining notes are on the crystal's structure and ground state.", "In our tests on oxides, the gap in r²SCAN with a U missed measured ones by 0.5 eV on average, and was about as often too wide as too narrow.", "r²SCAN+U can choose the wrong magnetic order, or give one to a crystal that really has none."], "caution": "Some of these results are doubtful; see the notes after them.", "structure": {"cell": {"a": 7.086, "c": 6.256}, "sites": [["Y", "2a", 0, 0, 0], ["Y", "2c", 0, 0.5, 0.25], ["Mn", "2b", 0, 0, 0.5], ["As", "2d", 0, 0.5, 0.75], ["O", "8i", 0.1812, 0, 0.6748], ["O", "8i", 0.3189, 0, 0.0749]], "relaxed_in": "r²SCAN+U (U = 1.7 eV on Mn)", "starting_structure": "a calculated one, made by putting other elements into a structure from the Materials Project or the Crystallography Open Database and relaxing it with the learned potential PET-OMat", "slab": {"atoms": 96, "thickness_A": 20.0, "surface_cell": {"a": 5.91, "b": 10.64, "gamma": 86.1}}}, "values": {"mean_surface_energy_J_per_m2": 0.94, "ionisation_energy_eV": [7.42, 7.11], "electron_affinity_eV": [5.53, 5.23], "ionisation_energy_hse06_eV": [8.43, 8.11], "electron_affinity_hse06_eV": [5.14, 4.81], "filled_surface_states_above_valence_top_eV": 0.37, "mean_tensile_surface_stress_averaged_over_directions_N_per_m": 1.7, "outer_atoms_move_out_from_slab_middle_A": [{"O": 0.05}, {"O": 0.04}], "moment_within_spheres_of_topmost_atoms_μB": [{"Mn": 1.52}, {"Mn": 1.55}], "their_moment_within_spheres_in_the_crystal_μB": [{"Mn": 1.53}, {"Mn": 1.53}]}, "ground_state": {"method": "r²SCAN+U", "program": "dft", "energy_above_hull_meV_per_atom": 67, "magnetic_order": "antiferromagnetic"}, "notes_on_the_results": {"notes": ["In HSE06 the crystal and the slab may have their open shells in different states, so its band edges are less sure.", "Another cut of this face gives 0.94 J/m², as the mean of its two sides."]}, "run_times": {"this_property": ["The learned potential PET-OMat, first guess at the structure, which DFT may not use (24 atoms): 12 s on 4 vCPUs (AMD EPYC).", "The learned potential PET-OMat, screening and relaxations of candidate slabs, 5 runs: from 11 s (at most 96 atoms) to 6.7 min (at most 96 atoms, 9 faces) on 16 vCPUs, summing to 16 min.", "r²SCAN+U relaxation in a fixed cell, 11 runs (spin-polarised): from 41 s (24 atoms, 40 k-points, 6 steps) to 13 min (192 atoms, 4 k-points, cell with vacuum, 6 steps) on 16 vCPUs (Intel Xeon), summing to 46 min.", "r²SCAN+U single point, 18 runs (spin-polarised): from 17 s (24 atoms, 40 k-points) to 17 min (192 atoms, 4 k-points, cell with vacuum) on 16 vCPUs (Intel Xeon), summing to 62 min.", "r²SCAN+U single point with band energies, 4 runs (spin-polarised, cell with vacuum): from 5.3 min (96 atoms, 8 k-points, bands at 22 k-points) to 22 min (192 atoms, 4 k-points, bands at 14 k-points) on 16 vCPUs (Intel Xeon), summing to 40 min.", "r²SCAN+U single point with band energies (24 atoms, 30 k-points, bands at 1 k-point, spin-polarised): 39 s on 4 vCPUs (Intel Xeon).", "HSE06 single point with band energies (24 atoms, 30 k-points, bands at 2 k-points, spin-polarised): 1.9 min on 16 vCPUs (Intel Xeon).", "HSE06 single point, 4 runs (spin-polarised, cell with vacuum): from 98 min (72 atoms, 4 k-points) to 2.6 h (120 atoms, 2 k-points) on 32 vCPUs (Intel Xeon), summing to 7.8 h.", "HSE06 single point, with its SCF unconverged (120 atoms, 2 k-points, spin-polarised, cell with vacuum): 44 min on 32 vCPUs (Intel Xeon).", "Together these used 319 vCPU-hours.", "These runs were for 4 cuts of its faces together."]}}